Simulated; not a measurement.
{"formula": "FePt6Sn", "space_group": "P4/mmm", "property": "electric field gradients and quadrupole couplings", "method": {"name": "r²SCAN", "program": "dft", "known_error": "These runs use the DFT code's usual PAW data, as the ground state did."}, "notes": ["The gradients are for atoms at rest. Vzz is the tensor's principal value of largest size. A site's number counts its element's sites in the structure's order.", "Spin–orbit coupling is left out, which can move the gradients at and beside Pt and Sn. In our tests it moved some heavy elements' by next to nothing, and Bi's in Bi₂Se₃ by over half.", "The gradients are those of the magnetic state, whose order, uneven filling of the orbitals or slight distortion can give a site a gradient or an asymmetry that the structure's symmetry forbids. Where it makes a site's atoms differ, the largest is given.", "The remaining notes are on the crystal's structure and ground state.", "r²SCAN puts the magnetic metals Cr, Fe and Co too low in energy beside many of their compounds, so one that has been made can seem unstable, most of all where that element is among its competing phases.", "r²SCAN can give a metal moments that are too large, or that the real one lacks, and can choose the wrong order."], "caution": "Some of these results are doubtful; see the notes after them.", "structure": {"cell": {"a": 3.948, "c": 7.952}, "sites": [["Fe", "1a", 0, 0, 0], ["Pt", "1c", 0.5, 0.5, 0], ["Pt", "1d", 0.5, 0.5, 0.5], ["Pt", "4i", 0, 0.5, 0.2387], ["Sn", "1b", 0, 0, 0.5]], "relaxed_in": "r²SCAN", "starting_structure": "a calculated one from the Alexandria database"}, "values": {"sites": {"Fe": {"Vzz_1e21_V_per_m2": -0.59, "asymmetry": 0.15}, "Pt1": {"Vzz_1e21_V_per_m2": -6.32, "asymmetry": 0.17, "Vzz_axis": "along c"}, "Pt2": {"Vzz_1e21_V_per_m2": -15.5, "asymmetry": 0.0, "Vzz_axis": "along c"}, "Pt3": {"Vzz_1e21_V_per_m2": -10.9, "asymmetry": 0.01, "Vzz_axis": "at right angles to c"}, "Sn": {"Vzz_1e21_V_per_m2": 2.61, "asymmetry": 0.09}}}, "ground_state": {"method": "r²SCAN", "program": "dft", "energy_above_hull_meV_per_atom": 8, "magnetic_order": "antiferromagnetic"}, "notes_on_the_results": {"notes": ["By Löwdin's projections in the DFT code, Pt1's d orbitals hold 8.98 electrons, and dxy + dx²−y² − (dxz + dyz)/2 − dz² is +0.06, with z along the axis of Vzz; Pt2's d orbitals hold 9.07 electrons, and dxy + dx²−y² − (dxz + dyz)/2 − dz² is +0.01, with z along the axis of Vzz; Pt3's d orbitals hold 9.03 electrons, and dxy + dx²−y² − (dxz + dyz)/2 − dz² is +0.05, with z along the axis of Vzz. These counts move charge from anions to cations, so they compare only between sites with like neighbours, and to about 0.03 electron. A positive imbalance makes Vzz more positive, but uneven p orbitals, which aren't counted, often outweigh it.", "The gradient at Pt1, Pt2 and Pt3 is what is left of large parts that cancel.", "At Fe and Sn, a coarser mesh of k-points may change the gradient by up to a quarter, or by 0.04 × 10²¹ V/m² where it is small.", "We haven't compared a gradient at Pt1, Pt2 and Pt3 with measurement, so the known error doesn't cover it."]}, "run_times": {"this_property": ["r²SCAN single point with electric field gradients (16 atoms, 784 k-points, spin-polarised): 3.2 min on 16 vCPUs (Intel Xeon).", "r²SCAN single point with electric field gradients on a coarser k-mesh as a check (16 atoms, 350 k-points, spin-polarised): 1.8 min on 16 vCPUs (Intel Xeon).", "r²SCAN single point (16 atoms, 350 k-points, spin-polarised): 46 s on 16 vCPUs (AMD EPYC).", "Together these used 93 vCPU-minutes."]}}